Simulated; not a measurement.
{"formula": "FeTi4(PO4)6", "space_group": "C2", "property": "electric field gradients and quadrupole couplings", "method": {"name": "r²SCAN+U (U = 2.5 eV on Fe and 1.4 eV on Ti)", "program": "dft", "known_error": "In our tests on 74 crystals, none a known magnet or with a U, 83 quadrupole couplings lay typically 10% from the measured ones, but small ones can be far off, and in four salts with nearly degenerate d orbitals Fe's Mössbauer splittings were mostly 1.6 to 3 times too large."}, "notes": ["The gradients are for atoms at rest. Vzz is the tensor's principal value of largest size. A coupling is the size of eQVzz/h, for the isotope's tabulated quadrupole moment Q (Stone, IAEA, INDC(NDS)-0833, 2021). A site's number counts its element's sites in the structure's order.", "The gradients are those of the magnetic state, whose order, uneven filling of the orbitals or slight distortion can give a site a gradient or an asymmetry that the structure's symmetry forbids. Where it makes a site's atoms differ, the largest is given. An NQR line leaves out the hyperfine field of that order, which would split it.", "The remaining notes are on the crystal's structure and ground state.", "In our tests on oxides, the gap in r²SCAN with a U missed measured ones by 0.5 eV on average, and was about as often too wide as too narrow.", "r²SCAN+U can choose the wrong magnetic order, or give one to a crystal that really has none.", "With a U, an order of the d orbitals can distort a crystal far more than it really does."], "caution": "Some of these results are doubtful; see the notes after them.", "values": {"sites": {"Fe": {"Vzz_1e21_V_per_m2": 21.6, "asymmetry": 0.47}, "Ti1": {"Vzz_1e21_V_per_m2": -0.83, "asymmetry": 0.79, "Vzz_axis": "at 41° to its shortest bond (to O)", "isotope": "49Ti", "quadrupole_coupling_size_MHz": 4.93, "highest_NQR_line_MHz": 0.987}, "Ti2": {"Vzz_1e21_V_per_m2": 1.97, "asymmetry": 0.27, "Vzz_axis": "at 55° to its shortest bond (to O)", "isotope": "49Ti", "quadrupole_coupling_size_MHz": 11.8, "highest_NQR_line_MHz": 2.5}, "Ti3": {"Vzz_1e21_V_per_m2": 0.93, "asymmetry": 0.68, "Vzz_axis": "at 29° to its shortest bond (to O)", "isotope": "49Ti", "quadrupole_coupling_size_MHz": 5.58, "highest_NQR_line_MHz": 1.14}, "Ti4": {"Vzz_1e21_V_per_m2": 0.52, "asymmetry": 0.28, "Vzz_axis": "at 45° to its shortest bond (to O)", "isotope": "49Ti", "quadrupole_coupling_size_MHz": 3.11, "highest_NQR_line_MHz": 0.662}, "P1": {"Vzz_1e21_V_per_m2": 2.14, "asymmetry": 0.79}, "P2": {"Vzz_1e21_V_per_m2": 1.62, "asymmetry": 0.41}, "P3": {"Vzz_1e21_V_per_m2": -1.74, "asymmetry": 0.97}, "P4": {"Vzz_1e21_V_per_m2": 1.81, "asymmetry": 0.97}, "P5": {"Vzz_1e21_V_per_m2": 1.41, "asymmetry": 0.3}, "P6": {"Vzz_1e21_V_per_m2": 2.15, "asymmetry": 0.73}, "P7": {"Vzz_1e21_V_per_m2": -1.8, "asymmetry": 0.94}, "O1": {"Vzz_1e21_V_per_m2": 9.08, "asymmetry": 0.65, "isotope": "17O", "quadrupole_coupling_size_MHz": 5.62, "highest_NQR_line_MHz": 1.58}, "O2": {"Vzz_1e21_V_per_m2": 9.45, "asymmetry": 0.14, "isotope": "17O", "quadrupole_coupling_size_MHz": 5.85, "highest_NQR_line_MHz": 1.75}, "O3": {"Vzz_1e21_V_per_m2": 9.61, "asymmetry": 0.04, "isotope": "17O", "quadrupole_coupling_size_MHz": 5.95, "highest_NQR_line_MHz": 1.78}, "O4": {"Vzz_1e21_V_per_m2": 9.98, "asymmetry": 0.07, "isotope": "17O", "quadrupole_coupling_size_MHz": 6.18, "highest_NQR_line_MHz": 1.85}, "O5": {"Vzz_1e21_V_per_m2": 9.64, "asymmetry": 0.03, "isotope": "17O", "quadrupole_coupling_size_MHz": 5.97, "highest_NQR_line_MHz": 1.79}, "O6": {"Vzz_1e21_V_per_m2": 9.94, "asymmetry": 0.07, "isotope": "17O", "quadrupole_coupling_size_MHz": 6.15, "highest_NQR_line_MHz": 1.84}, "O7": {"Vzz_1e21_V_per_m2": 9.88, "asymmetry": 0.59, "isotope": "17O", "quadrupole_coupling_size_MHz": 6.12, "highest_NQR_line_MHz": 1.73}, "O8": {"Vzz_1e21_V_per_m2": 9.52, "asymmetry": 0.13, "isotope": "17O", "quadrupole_coupling_size_MHz": 5.89, "highest_NQR_line_MHz": 1.76}, "O9": {"Vzz_1e21_V_per_m2": 9.46, "asymmetry": 0.13, "isotope": "17O", "quadrupole_coupling_size_MHz": 5.86, "highest_NQR_line_MHz": 1.75}, "O10": {"Vzz_1e21_V_per_m2": 9.13, "asymmetry": 0.66, "isotope": "17O", "quadrupole_coupling_size_MHz": 5.65, "highest_NQR_line_MHz": 1.58}, "O11": {"Vzz_1e21_V_per_m2": 9.5, "asymmetry": 0.06, "isotope": "17O", "quadrupole_coupling_size_MHz": 5.88, "highest_NQR_line_MHz": 1.76}, "O12": {"Vzz_1e21_V_per_m2": 9.85, "asymmetry": 0.07, "isotope": "17O", "quadrupole_coupling_size_MHz": 6.1, "highest_NQR_line_MHz": 1.83}, "O13": {"Vzz_1e21_V_per_m2": 9.9, "asymmetry": 0.06, "isotope": "17O", "quadrupole_coupling_size_MHz": 6.13, "highest_NQR_line_MHz": 1.84}, "O14": {"Vzz_1e21_V_per_m2": 9.64, "asymmetry": 0.05, "isotope": "17O", "quadrupole_coupling_size_MHz": 5.97, "highest_NQR_line_MHz": 1.79}, "O15": {"Vzz_1e21_V_per_m2": 9.74, "asymmetry": 0.56, "isotope": "17O", "quadrupole_coupling_size_MHz": 6.03, "highest_NQR_line_MHz": 1.72}, "O16": {"Vzz_1e21_V_per_m2": 9.51, "asymmetry": 0.14, "isotope": "17O", "quadrupole_coupling_size_MHz": 5.89, "highest_NQR_line_MHz": 1.76}, "O17": {"Vzz_1e21_V_per_m2": 9.14, "asymmetry": 0.71, "isotope": "17O", "quadrupole_coupling_size_MHz": 5.66, "highest_NQR_line_MHz": 1.57}, "O18": {"Vzz_1e21_V_per_m2": 9.52, "asymmetry": 0.14, "isotope": "17O", "quadrupole_coupling_size_MHz": 5.89, "highest_NQR_line_MHz": 1.76}, "O19": {"Vzz_1e21_V_per_m2": 9.95, "asymmetry": 0.05, "isotope": "17O", "quadrupole_coupling_size_MHz": 6.16, "highest_NQR_line_MHz": 1.85}, "O20": {"Vzz_1e21_V_per_m2": 9.57, "asymmetry": 0.06, "isotope": "17O", "quadrupole_coupling_size_MHz": 5.92, "highest_NQR_line_MHz": 1.78}, "O21": {"Vzz_1e21_V_per_m2": 9.98, "asymmetry": 0.05, "isotope": "17O", "quadrupole_coupling_size_MHz": 6.18, "highest_NQR_line_MHz": 1.85}, "O22": {"Vzz_1e21_V_per_m2": 9.57, "asymmetry": 0.06, "isotope": "17O", "quadrupole_coupling_size_MHz": 5.92, "highest_NQR_line_MHz": 1.78}, "O23": {"Vzz_1e21_V_per_m2": 9.51, "asymmetry": 0.12, "isotope": "17O", "quadrupole_coupling_size_MHz": 5.89, "highest_NQR_line_MHz": 1.76}, "O24": {"Vzz_1e21_V_per_m2": 9.75, "asymmetry": 0.54, "isotope": "17O", "quadrupole_coupling_size_MHz": 6.04, "highest_NQR_line_MHz": 1.72}}}, "structure": {"cell": {"a": 14.833, "b": 8.56, "c": 14.857, "beta": 109.3}, "sites": [["Fe", "4c", 0.1231, 0, 0.3732], ["Ti", "4c", 0.0522, 0.999, 0.1581], ["Ti", "4c", 0.0567, 0.5, 0.6677], ["Ti", "4c", 0.1957, 0.0016, 0.5843], ["Ti", "4c", 0.1957, 0.4991, 0.089], ["P", "2a", 0, 0.2886, 0], ["P", "2b", 0, 0.7885, 0.5], ["P", "4c", 0.102, 0.1381, 0.7432], ["P", "4c", 0.1088, 0.6501, 0.2558], ["P", "4c", 0.1438, 0.3571, 0.4998], ["P", "4c", 0.1448, 0.8548, 0.0007], ["P", "4c", 0.2475, 0.2111, 0.2579], ["O", "4c", 0.0098, 0.0511, 0.7415], ["O", "4c", 0.0134, 0.5879, 0.2573], ["O", "4c", 0.0167, 0.1835, 0.0886], ["O", "4c", 0.0383, 0.6895, 0.5888], ["O", "4c", 0.0554, 0.8874, 0.9131], ["O", "4c", 0.0679, 0.4176, 0.4113], ["O", "4c", 0.0792, 0.8961, 0.4853], ["O", "4c", 0.0843, 0.313, 0.7429], ["O", "4c", 0.0866, 0.3887, 0.0095], ["O", "4c", 0.1059, 0.8307, 0.2589], ["O", "4c", 0.1199, 0.0839, 0.6514], ["O", "4c", 0.1205, 0.3943, 0.5892], ["O", "4c", 0.1274, 0.5917, 0.1678], ["O", "4c", 0.1296, 0.9277, 0.0897], ["O", "4c", 0.1524, 0.1776, 0.4871], ["O", "4c", 0.1568, 0.6797, 0.0103], ["O", "4c", 0.1603, 0.1151, 0.2623], ["O", "4c", 0.1734, 0.5984, 0.7424], ["O", "4c", 0.1855, 0.0944, 0.8299], ["O", "4c", 0.1918, 0.6037, 0.3463], ["O", "4c", 0.2219, 0.3128, 0.17], ["O", "4c", 0.2241, 0.813, 0.6512], ["O", "4c", 0.2325, 0.9293, 0.9888], ["O", "4c", 0.2432, 0.4313, 0.5124]], "relaxed_in": "r²SCAN+U (U = 2.5 eV on Fe and 1.4 eV on Ti)", "starting_structure": "a calculated one from the Materials Project"}, "ground_state": {"method": "r²SCAN+U", "program": "dft", "energy_above_hull_meV_per_atom": 0, "magnetic_order": "ferromagnetic", "kind_of_order_is_decided_in_this_method": false}, "notes_on_the_results": {"notes": ["Where the asymmetry is near 1, Vzz's sign and axis say little.", "The remaining notes are on the crystal's structure and ground state.", "The crystal's relaxation began in space group R32 with 70 atoms in the primitive cell, and didn't keep that symmetry.", "The magnetic order is undecided, since the lowest states are too close to rank with confidence.", "The electrons with a U may settle in several states, and this is the lowest that a search found in this cell."]}, "run_times": {"this_property": ["r²SCAN+U single point with electric field gradients (70 atoms, 64 k-points, spin-polarised): 13 min on 16 vCPUs (Intel Xeon)."]}}